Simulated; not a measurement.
{"formula": "C8H5BrCl3N3", "space_group": "P2_1/m", "property": "spin–orbit splittings at the band edges", "method": {"name": "r²SCAN with spin–orbit coupling", "program": "dft", "known_error": "In our tests on 11 semiconductors with no atom heavier than tellurium, r²SCAN's split-off energies were typically 5% under the measured ones (in Carrier and Wei, arXiv:cond-mat/0403409), while its gaps are usually too narrow, and its spin splittings have had only one test against measurement (Sakano et al., arXiv:1205.3005)."}, "notes": ["The bands, and so the gap, were made self-consistent with spin–orbit coupling, with no atom moved.", "The crystal has an inversion, which with time reversal keeps every level twofold, so no band's spins are split.", "Coordinates of k are in the reciprocal axes of the conventional cell.", "The remaining notes are on the crystal's structure and ground state.", "A measured crystal that otherwise matches it is reported with a distortion to a lower symmetry, which the calculated one lacks.", "In a crystal of molecules, the gap in r²SCAN+rVV10 was typically 35 to 45% narrower than by G₀W₀ in our tests."], "values": {"r²SCAN_gap_without_the_coupling_eV": 2.44, "r²SCAN_gap_with_the_coupling_eV": 2.44, "valence_top_at": "near k = (0.08, 0, 0.42)", "conduction_bottom_at": "near k = (0.5, 0.42, −0.5)", "valence_spin_splitting_meV": 0, "valence_spin_splitting_coefficient_α_eV_Å": 0, "conduction_spin_splitting_meV": 0, "conduction_spin_splitting_coefficient_α_eV_Å": 0}, "structure": {"cell": {"a": 7.286, "b": 6.56, "c": 11.15, "beta": 91.38}, "sites": [["C", "2e", 0.0081, 0.25, 0.089], ["C", "2e", 0.1144, 0.25, 0.3217], ["C", "2e", 0.2391, 0.25, 0.2269], ["C", "2e", 0.5594, 0.25, 0.9297], ["C", "2e", 0.7219, 0.25, 0.0119], ["C", "2e", 0.7828, 0.25, 0.3886], ["C", "2e", 0.9069, 0.25, 0.9823], ["C", "2e", 0.9293, 0.25, 0.2962], ["H", "2e", 0.1641, 0.25, 0.4137], ["H", "2e", 0.3857, 0.25, 0.2455], ["H", "2e", 0.433, 0.25, 0.9799], ["H", "4f", 0.4393, 0.6153, 0.1281], ["N", "2e", 0.1876, 0.25, 0.113], ["N", "2e", 0.7032, 0.25, 0.1321], ["N", "2e", 0.8754, 0.25, 0.1783], ["Br", "2e", 0.0116, 0.25, 0.8314], ["Cl", "2e", 0.8743, 0.25, 0.5376], ["Cl", "4f", 0.3556, 0.5254, 0.6287]], "relaxed_in": "r²SCAN+rVV10", "starting_structure": "a measured one from the Crystallography Open Database"}, "ground_state": {"method": "r²SCAN+rVV10", "program": "dft", "energy_above_hull_meV_per_atom": 317, "magnetic_order": "none"}, "notes_on_the_results": {"notes": ["Without the coupling, neither edge is a threefold level that lies clear of the other bands, so no split-off energy is given.", "The remaining notes are on the crystal's structure and ground state.", "Its volume ends 5% smaller than in the measured structure from which it began. The calculation leaves out thermal and zero-point expansion.", "The crystal's relaxation began in space group P2_1 with 40 atoms in the primitive cell, and ended within 0.03 Å of the higher symmetry of space group P2_1/m."]}, "run_times": {"this_property": ["r²SCAN single point (40 atoms, 18 k-points): 17 s on 4 vCPUs (AMD EPYC).", "r²SCAN single point (40 atoms, 72 k-points): 28 s on 16 vCPUs (Intel Xeon).", "r²SCAN single point with band energies, 3 runs (40 atoms, 18 k-points): from 7 s (bands at 9 k-points) to 24 s (bands at 51 k-points) on 16 vCPUs (AMD EPYC), summing to 43 s.", "r²SCAN+SOC single point with band energies (40 atoms, 18 k-points, with a search for the band edges over many further k-points): 43 s on 16 vCPUs (Intel Xeon).", "Together these used 32 vCPU-minutes."]}}